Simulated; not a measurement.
{"formula": "Cu3CrS4", "space_group": "I-42m", "property": "optical response and colour of a metal", "method": {"name": "r²SCAN", "program": "dft", "known_error": "In our tests on 21 metals, its reflectance near 633 nm missed the measured one by 4 percentage points in the median, but by 19 to 28 in copper, TiN and AuAl₂, and in an earlier test by 38 in VN."}, "notes": ["The spectrum is that of independent particles, without local fields or spin–orbit coupling. The free electrons' damping isn't calculated, but taken as 0.1 eV. The transitions between bands are smeared by 0.1 eV, and their lifetimes, which would smooth peaks and dips, are left out.", "A reflectance is a flat surface's at normal incidence, and the colour is that of its mirror reflection in daylight. They and ε are means over polarisations. The film is free-standing and has that mean ε, and the sunlight is AM1.5G. The sphere is far smaller than the wavelength, and a value for a range is a mean over photon energy. The dip is the lowest clear local minimum from 390 to 750 nm, and its place is only rough.", "r²SCAN puts the filled d bands of Cu too high, so any transitions from them begin too low, in a true metal by some tenths of an eV. These are the figures of the magnetic order that is given, and can change much with that order. The plasma energy and colour can be far off if the moments are false.", "The lowest plasmon is taken as the first energy at which ε₁ rises through zero with an ε₂ under 2, or under 5 if that zero is sharp. The strongest peak of energy loss can lie far higher. Over 8 eV ε₁ often grazes zero, so the plasmon can be many eV wide, and another zero could have counted. Its energy hasn't been tested against measurement.", "The remaining notes are on the crystal's structure and ground state.", "Without a U, r²SCAN can turn an insulating sulfide or selenide with moments into a metal, as r²SCAN did GaV₄S₈ in our tests, though most such metals had no gap in HSE06 either.", "r²SCAN can give a metal moments that are too large, or that the real one lacks, and can choose the wrong order."], "structure": {"cell": {"a": 5.22, "c": 10.332}, "sites": [["Cu", "2a", 0, 0, 0], ["Cu", "4d", 0, 0.5, 0.25], ["Cr", "2b", 0, 0, 0.5], ["S", "8i", 0.2432, 0.2432, 0.3773]], "relaxed_in": "r²SCAN", "starting_structure": "a calculated one from the Alexandria database"}, "values": {"unscreened_plasma_energy_of_free_electrons_eV": 2.07, "least_unscreened_plasma_energy_over_polarisations_eV": 1.56, "polarisation_of_plasmon_and_onset": "across c", "lowest_plasmon_eV": 19.51, "interband_onset_eV": null, "reflectance_percent": {"450 nm": 43, "550 nm": 39, "633 nm": 30, "650 nm": 30}, "permittivity_at_633_nm": {"ε1": 5.1, "ε2": 7.3}, "dip_in_reflectance": {"wavelength_nm": 660, "reflectance_percent": 30}, "interband_ε2": {"0.5 eV": 21, "0.75 eV": 11, "1 eV": 16, "1.25 eV": 18, "1.5 eV": 14, "2 eV": 7.7, "3 eV": 8.4, "5 eV": 2.0}, "colour_CIELAB": {"L*": 67, "a*": -5, "b*": -5, "C*": 7}, "sunlight_absorbed_by_an_opaque_piece_percent": 58, "daylight_through_a_10_nm_film_percent": 40, "width_of_hyperbolic_range_eV": 0.0, "absorption_of_a_small_sphere_in_water_um2_per_um3": {"400 to 700 nm": 20, "700 to 1350 nm": 9.1}, "mean_interband_ε2_from_800_to_2500_nm": 15}, "ground_state": {"method": "r²SCAN", "program": "dft", "energy_above_hull_meV_per_atom": 55, "magnetic_order": "ferromagnetic"}, "notes_on_the_results": {"notes": ["The free electrons' plasma energy is 2.07 eV (2.3 across c and 1.6 along c). The plasmon is given for light polarised across c, where the crystal conducts best. That polarisation's ε₁ first rises through zero at 0.78 eV, but with an ε₂ of 11 that is too damped to count as a plasmon. The lowest zero that is sharp, or has little loss, is the plasmon at 19.51 eV. By axis, the lowest plasmons are: none under 8 eV (a zero at 0.78 eV is too damped) across c and 3.76 eV (a zero at 0.25 eV is too damped) along c.", "Up to 8 eV, the mean ε₂ of the transitions between bands has local peaks of 20 at 1.2 eV, 11 at 2.3 eV and 7.5 at 6.2 eV. For light polarised across c, the ε₂ of the transitions between bands is already over 1 at 0.3 eV, the lowest energy that is looked at, so no onset is given. A clear window, in which it stays under 1 just above the plasmon, is looked for only where the plasmon lies under 5 eV.", "At 633 nm, depending on the polarisation, it reflects 29% across c and 32% along c, a contrast of 3 points.", "Between 0.5 and 5 eV, a small sphere of it in water absorbs with its most prominent peak at 3.56 eV, where its cross-section for each volume is 78 μm² per μm³ and ε is −2.0 + 3.4i for the polarisation that absorbs most. The sphere's plasmon needs ε₁ near −3.5 and a small ε₂.", "From 1.25 eV to 1.52 eV, ε₁ is negative for one polarisation and positive for another, and that is the widest of several such stretches. But to count as hyperbolic it has to be larger in size than ε₂ in both, and no such range is 0.05 eV wide. Within that stretch it comes nearest at 1.40 eV, where ε is 4.0 + 17i across c and −4.6 + 18i along c.", "The remaining notes are on the crystal's structure and ground state.", "Another structure of this formula, one built by analogy with a form of Cu₃VS₄, in space group P-43m, lies 9 meV per atom below the crystal."]}, "run_times": {"this_property": ["r²SCAN single point with independent-particle optics (8 atoms, 784 k-points, 392-point k-mesh for the optics, 96 bands, k·p interpolation between the k-points, spin-polarised): 3.0 min on 4 vCPUs (Intel Xeon)."]}}